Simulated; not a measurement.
{"formula": "Mg3MnO2(BO3)2", "space_group": "C2/m", "property": "surface energy and band edges", "of": {"face": "(1 0 0)", "termination": "O, with Mg at 0.12 Å, O at 0.26 Å and B at 0.73 Å beneath it as cut"}, "method": {"name": "r²SCAN+U (U = 1.7 eV on Mn) on a slab, with HSE06 for the band edges that are marked so", "program": "dft", "known_error": "Magnets with a gap are untested, and on ten faces of other crystals ionisation energies were on average 0.8 eV too low in r²SCAN and 0.4 eV off in HSE06, and up to 1.7 and 1.1 too low. No slab in those tests had a U."}, "notes": ["The slab was started in the crystal's magnetic order, and no other was tried at the face.", "The moments are sizes, for each element's outermost atoms, however deep those lie. Each is within a sphere whose radius is about 0.4 of its atom's shortest bond, so a change in that bond at the face changes the value by that alone.", "The cut breaks 12.8 Mg–O (2.11 Å) bonds per nm², for the two new faces together.", "With a U, the d or f electrons at a face may have several states, and no other was sought.", "The slab is bare and stoichiometric. A learned potential (PET-OMat) chose its cut and starting positions, from which r²SCAN+U relaxed it, with its middle held. A reconstruction may have been missed.", "The remaining notes are on the crystal's structure and ground state.", "In our tests on oxides, the gap in r²SCAN with a U missed measured ones by 0.5 eV on average, and was about as often too wide as too narrow.", "r²SCAN+U can choose the wrong magnetic order, or give one to a crystal that really has none."], "caution": "The crystal's structure or ground state is in some doubt; see the notes after the results.", "values": {"surface_energy_J_per_m2": 0.64, "ionisation_energy_eV": 6.85, "electron_affinity_eV": 5.1, "ionisation_energy_hse06_eV": 7.62, "electron_affinity_hse06_eV": 4.85, "gap_at_face_eV": 1.75, "tensile_surface_stress_averaged_over_directions_N_per_m": 2.0, "outer_atoms_move_out_from_slab_middle_A": {"O": -0.05}, "moment_within_spheres_of_topmost_atoms_μB": {"Mn": 2.79}, "their_moment_within_spheres_in_the_crystal_μB": {"Mn": 2.78}}, "structure": {"cell": {"a": 16.804, "b": 3.001, "c": 5.189, "beta": 90.85}, "sites": [["Mg", "2a", 0, 0, 0], ["Mg", "4i", 0.1839, 0, 0.3351], ["Mn", "2d", 0, 0.5, 0.5], ["B", "4i", 0.352, 0, 0.1626], ["O", "4i", 0.0567, 0, 0.3537], ["O", "4i", 0.3088, 0, 0.3815], ["O", "4i", 0.3244, 0, 0.92], ["O", "4i", 0.4376, 0, 0.1851]], "relaxed_in": "r²SCAN+U (U = 1.7 eV on Mn)", "starting_structure": "a guess, made by putting other elements into another crystal's structure, and relaxing or resizing it with learned potentials", "slab": {"atoms": 42, "thickness_A": 25.2, "surface_cell": {"a": 3.0, "b": 5.19, "gamma": 90.0}}}, "ground_state": {"method": "r²SCAN+U", "program": "dft", "energy_above_hull_meV_per_atom": 0, "magnetic_order": "ferromagnetic", "kind_of_order_is_decided_in_this_method": false}, "notes_on_the_results": {"notes": ["The remaining notes are on the crystal's structure and ground state.", "The magnetic order is undecided, since the lowest states are too close to rank with confidence.", "The gap depends on the order: in r²SCAN+U and on the same k-points, another state, with opposed spins and no net moment, has a gap that is 0.05 eV wider."]}, "run_times": {"this_property": ["The learned potential PET-OMat, first guess at the structure, which DFT may not use (14 atoms): 10 s on 4 vCPUs (AMD EPYC).", "The learned potential PET-OMat, screening and relaxations of candidate slabs, 4 runs: from 84 s (at most 96 atoms, 1 face) to 4.8 min (at most 96 atoms, 13 faces) on 16 vCPUs, summing to 12 min.", "r²SCAN+U relaxation in a fixed cell, 6 runs (spin-polarised, cell with vacuum): from 13 s (28 atoms, 24 k-points, 4 steps) to 89 s (84 atoms, 12 k-points, 4 steps) on 16 vCPUs (AMD EPYC), summing to 4.4 min.", "r²SCAN+U single point, 10 runs (spin-polarised): from 12 s (14 atoms, 280 k-points) to 2.4 min (84 atoms, 20 k-points, cell with vacuum) on 16 vCPUs (AMD EPYC), summing to 6.9 min.", "r²SCAN+U single point, 3 runs (spin-polarised): from 11 s (14 atoms, 84 k-points) to 21 s (28 atoms, 12 k-points, cell with vacuum) on 4 vCPUs (AMD EPYC), summing to 52 s.", "r²SCAN+U single point with band energies, 3 runs (spin-polarised, cell with vacuum): from 38 s (42 atoms, 28 k-points, bands at 37 k-points) to 3.4 min (84 atoms, 20 k-points, bands at 29 k-points) on 16 vCPUs (AMD EPYC), summing to 6.4 min.", "r²SCAN+U single point with band energies (14 atoms, 64 k-points, bands at 1 k-point, spin-polarised): 12 s on 4 vCPUs (AMD EPYC).", "HSE06 single point with band energies (14 atoms, 64 k-points, bands at 5 k-points, spin-polarised): 32 s on 16 vCPUs (AMD EPYC).", "HSE06 single point, 3 runs (spin-polarised, cell with vacuum): from 54 s (28 atoms, 12 k-points) to 2.6 min (56 atoms, 6 k-points) on 16 vCPUs (AMD EPYC), summing to 6.1 min.", "Together these used 9.7 vCPU-hours.", "These runs were for 3 cuts of its faces together."]}}